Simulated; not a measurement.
{"formula": "C6H10CuN8O6", "space_group": "P-1", "property": "orbital make-up of the electronic states", "method": {"name": "r²SCAN+rVV10, with Löwdin's projections of the states", "program": "our DFT code", "known_error": "In our tests on 61 crystals, our DFT code and VASP agreed within 0.05 eV on a centre and 1 point on a share nine times in ten, but another choice of orbitals often changes a share by 10 to 60% of itself, and typically moves a centre by 0.1 eV, or by 0.3 for an early metal's d and 0.7 for a metal's p."}, "notes": ["Our DFT code projects the states on free atoms' orbitals, made orthogonal by Löwdin's method, and our own script averages over energy, so counts and shares are approximate.", "A shell's centre is the mean energy of the middle 80% of its filled states, over all its element's atoms, and its marks are the means around their 10% and 90% points. Its count includes its share of the bonds, so a formally empty shell has one too.", "Energies are from the valence-band top, and states are counted down to −12 eV. A shell may have gaps between its marks, so its centre is a mean and needn't be a level. Weight in a distant band can pull a mark far out, and the centre too.", "The shares of the highest filled and the lowest empty state are means over any states that are degenerate with them. Those within 0.3 eV can differ, since a flatter band nearby can outweigh that state.", "The rest of the states lies in shells that aren't named, such as most elements' outer s, or in no orbital, as between the atoms. Most metals' empty p shells aren't projected on, so their neighbours' counts and shares take in part of that weight.", "The remaining notes are on the crystal's structure and ground state.", "Without a U, the gap in r²SCAN+rVV10 of a compound with moments on an open d shell can be several times too narrow.", "r²SCAN+rVV10 can choose the wrong magnetic order, or give one to a crystal that really has none."], "caution": "Some of these results are doubtful; see the notes after them.", "values": {"filled_shells": {"Cu 3d": {"electrons_per_atom": 9.3, "centre_eV": -2.35, "lower_mark_eV": -4.6, "upper_mark_eV": -1.3}, "C 2p": {"electrons_per_atom": 1.5, "centre_eV": -7.26, "lower_mark_eV": -10.5, "upper_mark_eV": -5.1}, "O 2p": {"electrons_per_atom": 4.6, "centre_eV": -3.95, "lower_mark_eV": -7.4, "upper_mark_eV": -1.7}, "N 2p": {"electrons_per_atom": 3.6, "centre_eV": -5.59, "lower_mark_eV": -9.9, "upper_mark_eV": -1.9}, "H 1s": {"electrons_per_atom": 0.4, "centre_eV": -7.8, "lower_mark_eV": -10.3, "upper_mark_eV": -5.7}}, "shares_within_0.3_eV_of_the_valence_band_top_percent": {"N 2p": 50, "Cu 3d": 34, "O 2p": 2, "H 1s": 1, "C 2p": 1, "the rest": 12}, "shares_within_0.3_eV_of_the_conduction_band_bottom_percent": {"Cu 3d": 56, "N 2p": 31, "C 2p": 1, "O 2p": 1, "H 1s": 1, "the rest": 11}, "shares_of_the_highest_filled_state_percent": {"N 2p": 52, "Cu 3d": 33, "O 2p": 3, "C 2p": 1, "H 1s": 1, "the rest": 11}, "shares_of_the_lowest_empty_state_percent": {"Cu 3d": 56, "N 2p": 30, "H 1s": 1, "C 2p": 1, "O 2p": 1, "the rest": 11}, "other_spins_edge_below_the_valence_band_top_eV": 1.25, "other_spins_edge_above_the_conduction_band_bottom_eV": 1.86, "top_and_bottom_have_opposite_spins": true}, "structure": {"cell": {"a": 4.875, "b": 6.698, "c": 9.088, "alpha": 91.75, "beta": 96.91, "gamma": 109.06}, "sites": [["Cu", "1a", 0, 0, 0], ["C", "2i", 0.1068, 0.3029, 0.5325], ["C", "2i", 0.2033, 0.9287, 0.3096], ["C", "2i", 0.2848, 0.2734, 0.788], ["O", "2i", 0.1433, 0.3738, 0.41], ["O", "2i", 0.4465, 0.0588, 0.2989], ["O", "2i", 0.4905, 0.3298, 0.89], ["N", "2i", 0.0204, 0.1305, 0.8037], ["N", "2i", 0.0412, 0.7401, 0.9092], ["N", "2i", 0.1533, 0.8389, 0.4436], ["N", "2i", 0.3203, 0.3574, 0.6515], ["H", "2i", 0.0726, 0.7476, 0.8006], ["H", "2i", 0.1444, 0.3856, 0.0856], ["H", "2i", 0.2153, 0.713, 0.9686], ["H", "2i", 0.3158, 0.8805, 0.5351], ["H", "2i", 0.5212, 0.4635, 0.6367]], "relaxed_in": "r²SCAN+rVV10", "starting_structure": "a measured one from the Crystallography Open Database"}, "ground_state": {"method": "r²SCAN+rVV10", "program": "our DFT code", "energy_above_hull_meV_per_atom": 8, "magnetic_order": "ferromagnetic", "kind_of_order_is_decided_in_this_method": false}, "notes_on_the_results": {"notes": ["What a shell has below the lowest energy that is counted, as in the 2s bands of N, O and F, is left out, so its count can be short. That limit may run through a band here, so the marks and centres of C 2p and H 1s may depend on it.", "The remaining notes are on the crystal's structure and ground state.", "Its volume ends 6% smaller than in the measured structure from which it began. The calculation leaves out thermal and zero-point expansion.", "The magnetic order is undecided, since the lowest states are too close to rank with confidence.", "The gap depends on the order: in r²SCAN+rVV10 and on the same k-points, another state, with opposed spins and no net moment, has a gap that is 0.07 eV wider."]}, "run_times": {"this_property": ["Our DFT code, r²SCAN+rVV10 single point with density of states (31 atoms, 72 k-points, 756-point k-mesh for the density of states, spin-polarised): 2.0 min on 16 vCPUs (AMD EPYC)."]}}